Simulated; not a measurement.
{"fragment": "SiH3", "formula": "SiH3", "covered_by": "Cl*, 11 in the cell, or 9.9 a nm²", "face": "CoSi₂(111)", "about": "Part of a network of reactions for the thermal atomic layer deposition of CoSi2 on itself. The slab was cut from the crystal at rev-vdW-DF2's lattice (a = 5.349 Å), and is 10.7 Å thick, with its lowest 50% of atoms held and Si outermost. In rev-vdW-DF2 it had the lowest surface energy of 18 endings of 9 low-index faces that aren't polar, each in its smallest cell, at chemical potentials midway between those of the film's equilibria with its two neighbouring solids. In rev-vdW-DF2's tests of this slab with Cl, CO and an adatom, a finer k-mesh than the energies' moved an energy of adsorption by up to 0.02 eV (1.6%), a wider cell (where the site was the same) by 0.01 eV (1.2%), and more held layers by 0.09 eV (7.5%), where the percentages are of those energies' mean size.", "method": "Plane-wave PAW DFT in our DFT code. rev-vdW-DF2 made the structures and vibrations, from starts that learned potentials proposed, and r²SCAN+rVV10, optB88-vdW and RPBE are single points on those structures. optB88-vdW is close kin to rev-vdW-DF2, so their agreement shows little. RPBE has no dispersion, so it binds large fragments too weakly, to the slab and to each other. A star marks what is adsorbed. Energies are electronic, with no zero-point energy unless they say so. PET-MAD ran with D3 dispersion. The slab is Co36Si72, with its lowest 54 atoms held, in a cell of 1.12 nm² by 27.5 Å, with a dipole correction. Its k-mesh is 2×2 shifted for structures and 3×3 shifted for energies, which are extrapolated from a Gaussian smearing of 0.2 eV. Each energy had a search for lower electronic states. rev-vdW-DF2's also tested for a magnet, and the other methods have spin only where it found one. In a bond or a structure the slab's atoms are marked (s) and the layer's (l), and z is from the slab's highest atom under the layer alone. Atoms count as bonded within 1.22 times the sum of their covalent radii plus 0.1 Å, and hollows of different stacking aren't told apart. Wavenumbers are with the slab held still, so by the reduced mass the stretch of a bond to one of its atoms is too low, by up to about half where that atom is much the lighter. The layer is held still too, so the stretch of a heavy atom's bond to one of its light atoms can be several times too low. The layer's copies are spectators, and whatever the equation names is added to them. Every structure has that same count, which stay whole on the slab but are arranged anew, and its energy is taken against the layer alone, as its own search arranged it, which needn't be the lowest way. What is added can squeeze the spectators into the rest of a small cell, which can cost more than on a wide face at this coverage. Only a metal atom that is added, bare or in a complex, may bond to spectators, and not if one of its ligands is their like. Any other bond to one counts as another species, and so as another step. Whether such a layer would form, or last at a process's temperature, isn't tested here.", "the_layer_alone_in_rev-vdW-DF2": {"copies_by_their_bonds": {"Cl to 1 Si": 9, "Cl to 1 Co and 1 Si": 2}, "it_rebuilds_the_face": "It moves atoms of the slab by up to about 1.5 Å."}, "known_errors": ["Against 9 binding energies of H, O and small molecules on Ru, Rh and Ir, derived from measurements, the mean absolute error was 0.33 eV (29% of the mean size) in rev-vdW-DF2, 0.49 (43%) in r²SCAN+rVV10, 0.33 (29%) in optB88-vdW and 0.29 (25%) in RPBE. In rev-vdW-DF2, all of them were too strong. RPBE's error is mostly that of NH₃ and two alkanes, which it binds too weakly or not at all. In rev-vdW-DF2, 7 differences between them of over 0.2 eV (0.61 on average) were 25% off, and 100% had the right sign. So rev-vdW-DF2 missed our pass mark (0.2 eV and 25%, with differences under 50% off and 85% right in sign). Trends between faces are barely tested. No measured case had a halogen, a precursor or a large ligand, or was on Mo or a compound.", "That check is of clean faces. Among spectators only two values were checked, water's binding among O on Ru and CO's barrier to burning among O on Rh (with 0.44 of a layer, against the measured 0.5), and the mean absolute error was 0.18 eV (20% of the mean size) in rev-vdW-DF2, 0.33 (37%) in r²SCAN+rVV10, 0.18 (21%) in optB88-vdW and 0.27 (30%) in RPBE. These are too few for a pass.", "A lower arrangement may exist. A fragment that is no step's reactant has seldom had such a start.", "Of 161 random states and tops on covered faces, a search twice as long from another seed found one lower by over 0.1 eV for 29 (18%), by 1.12 eV at most, and only a higher one for 25. It found one for 1 of the 2 that had none.", "In 14 random cases with no spin in the narrower cells, VASP's r²SCAN+rVV10 gave the saddles' heights over their two ends within 0.008 eV of this program's on average (1.0% of their mean size), and 0.04 eV at worst."], "search": "The learned potential PET-MAD relaxed 121 starts, and then 64 changes to the lowest. Some were set aside, as a spectator rose out of contact with the slab (25 starts); it bonded to a spectator (24 starts); one of the slab's atoms left its site (1 start). Another learned potential relaxed the lowest again. DFT relaxed 5 of the proposed structures.", "reaction": "SiH4(g) → SiH3* + 0.5 H2(g)", "its_energy_eV": {"covered": {"rev-vdW-DF2": 0.66, "r²SCAN+rVV10": 0.96, "optB88-vdW": 0.52, "RPBE": 1.4, "range": "0.88 eV, 99% of their mean size (0.44 eV without RPBE)", "signs": "agree"}, "clean": {"rev-vdW-DF2": -0.88, "r²SCAN+rVV10": -1.02, "optB88-vdW": -0.81, "RPBE": -0.46}}, "rise_from_the_clean_face_eV": {"rev-vdW-DF2": 1.54, "r²SCAN+rVV10": 1.97, "optB88-vdW": 1.33, "RPBE": 1.86, "range": "0.64 eV, 38% of their mean size (0.64 eV without RPBE)", "signs": "agree"}, "in_rev-vdW-DF2": {"bonded": "Si to 1 Si", "bonded_on_the_clean_face": "Si to 1 Co and 3 Si", "bonds_to_the_slab_Å": {"Si1–Si(s)": [2.43]}, "own_bonds_Å": {"Si1–H2": 1.49, "Si1–H3": 1.48, "Si1–H4": 1.49}, "bader_charge_e": 0.22, "bader_charges_e": {"Si1": 2.12, "H2": -0.63, "H3": -0.64, "H4": -0.63}, "work_function_eV": {"the_layer_alone": 5.73, "with_it": 5.65}, "wavenumbers_cm-1": "136 150 245 260 516 531 832 901 919 2178 2194 2209", "to_the_nearest_spectators_Å": ["H4–Cl(l) 2.69", "Si1–Cl(l) 3.18", "Si1–Cl(l) 3.32"], "structure_Å": "Si1 0.00 0.00 2.92; H2 0.22 1.27 3.66; H3 -1.33 -0.56 3.25; H4 1.07 -0.95 3.32; Si(s) 0.38 0.43 0.55; Cl(l) 2.95 -2.02 1.72; Cl(l) -0.51 -2.82 1.52; Cl(l) 2.38 1.27 0.98"}, "doubts": ["Some of these results are doubtful; see the notes after them."], "notes_on_the_results": {"doubts": ["SiH3*, with the layer, moves an atom of the slab by about 1.38 Å, so it doesn't simply lie on the face as that was cut.", "In rev-vdW-DF2 1 of 5 starts of SiH3* didn't stay as they were. The lowest of those moved an atom of the surface by 2.2 Å, 0.64 eV below the given state, which may be short-lived."]}, "run_times": ["a search for a fragment's layers with the learned potential PET-MAD (126 atoms): 2,509 s on 16 vCPUs (AMD EPYC).", "anneals by molecular dynamics, and relaxations with a learned potential, and not DFT (119 atoms): 93 s on one shared H100.", "relaxations with a learned potential, and not DFT, 2 runs (119 to 123 atoms): 1 to 2 s each on one shared H100.", "rev-vdW-DF2 relaxation of a slab in our DFT code, 10 runs (119 to 123 atoms): 98 to 698 s each on 16 vCPUs (AMD EPYC, Intel Xeon).", "rev-vdW-DF2 single point on a slab in our DFT code, with a search for lower electronic states, 5 runs (119 to 123 atoms): 42 to 701 s each on 16 vCPUs (AMD EPYC, Intel Xeon).", "a search for a fragment's poses with the learned potential PET-MAD (112 atoms): 201 s on 16 vCPUs (AMD EPYC).", "a search for a fragment's poses among spectators with the learned potential PET-MAD (123 atoms): 836 s on 16 vCPUs (AMD EPYC).", "r²SCAN+rVV10 single point on a slab in our DFT code, with a search for lower electronic states, 3 runs (119 to 123 atoms): 208 to 641 s each on 16 vCPUs (AMD EPYC, Intel Xeon).", "optB88-vdW single point on a slab in our DFT code, with a search for lower electronic states, 3 runs (119 to 123 atoms): 83 to 202 s each on 16 vCPUs (AMD EPYC, Intel Xeon).", "RPBE single point on a slab in our DFT code, with a search for lower electronic states, 3 runs (119 to 123 atoms): 59 to 185 s each on 16 vCPUs (AMD EPYC, Intel Xeon).", "rev-vdW-DF2 force constants of an adsorbate by finite differences in our DFT code (123 atoms): 1,127 s on 16 vCPUs (Intel Xeon)."]}